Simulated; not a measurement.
{"formula": "Na4Sc3VTe8", "space_group": "R-3m", "property": "magnetic ground state among collinear orders", "method": {"name": "r²SCAN+rVV10", "program": "dft", "known_error": "On metals of V to Ni other than oxides and halides in our tests, it told rightly whether a magnet has a net moment or is an antiferromagnet in 82 of 96, made strong magnets' net moments 14% too large on average, and gave moments to 13 of 22 that have no magnetic order. Its competing phases and elements may have used any of our builds. Put on one zero, their energies agreed within 0.13 meV per atom in nine of ten, but about one magnetic run in fifty ended in another state."}, "notes": ["The moments are spins alone, and a site's is that within a sphere whose radius is about 0.4 of its atom's shortest bond.", "A label such as Te2 counts that element's sites, in the structure's order.", "The values with spin–orbit coupling rest on a further run, with no atom moved and the spins started along c. All the others leave it out.", "In our tests, without rVV10, r²SCAN made most magnetic metals' net moments too large, a few by over half. A weak moment can be several times too large, and even a large one may not be real."], "caution": "Some of these results are doubtful; see the notes after them.", "values": {"magnetic_order": "ferromagnetic", "kind_of_order_is_decided_in_this_method": false, "net_moment_μB_per_formula_unit": 2.02, "magnetisation_T": 0.053, "site_moments_μB": {"V": 2.1, "Te2": -0.03}, "spin_polarisation_at_fermi_level_percent": null, "with_spin_orbit": {"sizes_of_spin_moments_μB": {"V": 2.22}, "net_spin_moment_μB_per_formula_unit": 2.21}, "without_it_on_the_same_k_points": {"sizes_of_spin_moments_μB": {"V": 2.11}, "net_spin_moment_μB_per_formula_unit": 2.07}, "list_of_orders_from_another_structure_or_filling": [{"order": "spins opposed in 2/3 of the V–V pairs at 8.29 Å and 2/3 at 8.87 Å", "energy_meV_per_magnetic_atom": -49}, {"order": "spins opposed in 2/3 of the V–V pairs at 8.29 Å and 1/3 at 8.87 Å", "energy_meV_per_magnetic_atom": -47}, {"order": "parallel spins", "energy_meV_per_magnetic_atom": 0}, {"order": "spins opposed in none of the V–V pairs at 8.29 Å and all at 8.87 Å", "energy_meV_per_magnetic_atom": 0.4}]}, "structure": {"cell": {"a": 8.323, "c": 22.288}, "sites": [["Na", "3a", 0, 0, 0], ["Na", "9e", 0.5, 0, 0], ["Sc", "9d", 0.5, 0, 0.5], ["V", "3b", 0, 0, 0.5], ["Te", "6c", 0, 0, 0.2415], ["Te", "18h", 0.1622, 0.8378, 0.5728]], "relaxed_in": "r²SCAN+rVV10", "starting_structure": "a calculated one from the Alexandria database"}, "ground_state": {"method": "r²SCAN+rVV10", "program": "dft", "energy_above_hull_meV_per_atom": 16}, "notes_on_the_results": {"notes": ["By their coarse meshes of k-points, the list's energies can be several meV off.", "The magnetic order is undecided, since the lowest states are too close to rank with confidence. One of them has opposed spins and no net moment, and the values are for another.", "This is the lowest state found from seven collinear starts. The list's distances and energies, per V, are from rougher runs with fewer k-points, on the structure to which parallel spins first relaxed. With the two compared states relaxed and with the full k-points, the best other state (spins opposed in 2/3 of the pairs at 8.29 Å and 1/3 at 8.87 Å) lies 1.6 meV per V higher. The list leaves out the state without moments, which lies at +1342.", "Parallel spins gain 54 meV per V on leaving the crystal's symmetry, under which the electrons share a degenerate level's orbitals equally. That comes from filling some of those orbitals rather than others, together with the distortion, and mostly from the filling if the atoms hardly move.", "The list is from before parallel spins gained 54 meV per V, so its differences hold much of that gain, and aren't couplings of the spins.", "The ground state's Fermi level lies about 0.3 eV below a gap of about 0.7 eV, with 1 hole between them for every 16 atoms. It isn't a half-metal: the minority spin has a gap of 0.89 eV, but the Fermi level lies 0.06 eV below it.", "No value is given for the spin polarisation at the Fermi level, since the states vary too steeply with energy there for an average to describe them."]}}